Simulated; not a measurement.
{"formula": "Rb2PbI2Br2", "space_group": "I4/mmm", "property": "orbital make-up of the electronic states", "method": {"name": "r²SCAN+rVV10, with Löwdin's projections of the states", "program": "our DFT code", "known_error": "In our tests on 61 crystals, our DFT code and VASP agreed within 0.05 eV on a centre and 1 point on a share nine times in ten, but another choice of orbitals often changes a share by 10 to 60% of itself, and typically moves a centre by 0.1 eV, or by 0.3 for an early metal's d and 0.7 for a metal's p."}, "notes": ["Our DFT code projects the states on free atoms' orbitals, made orthogonal by Löwdin's method, and our own script averages over energy, so counts and shares are approximate.", "A shell's centre is the mean energy of the middle 80% of its filled states, over all its element's atoms, and its marks are the means around their 10% and 90% points. Its count includes its share of the bonds, so a formally empty shell has one too.", "Energies are from the valence-band top, and states are counted down to −17 eV. A shell may have gaps between its marks, so its centre is a mean and needn't be a level. Weight in a distant band can pull a mark far out, and the centre too.", "The shares of the highest filled and the lowest empty state are means over any states that are degenerate with them. Those within 0.3 eV can differ, since a flatter band nearby can outweigh that state.", "The rest of the states lies in shells that aren't named, such as most elements' outer s, or in no orbital, as between the atoms. Most metals' empty p shells aren't projected on, so their neighbours' counts and shares take in part of that weight.", "These states are calculated without spin–orbit coupling, which would split Br 4p, I 5p, Pb 6p and Rb 4p.", "The remaining notes are on the crystal's structure and ground state.", "Without spin–orbit coupling, the gap in r²SCAN+rVV10 of a halide of Tl or Pb is typically about 10% too narrow.", "With spin–orbit coupling a gap in r²SCAN+rVV10 is usually too narrow, so it needn't be nearer the real one than the gap without."], "values": {"filled_shells": {"Rb 4p": {"electrons_per_atom": 6.0, "centre_eV": -10.71, "lower_mark_eV": -10.7, "upper_mark_eV": -10.6}, "Pb 6s": {"electrons_per_atom": 2.0, "centre_eV": -6.92, "lower_mark_eV": -9.4, "upper_mark_eV": -0.9}, "Pb 6p": {"electrons_per_atom": 1.5, "centre_eV": null, "lower_mark_eV": null, "upper_mark_eV": -1.8}, "I 5p": {"electrons_per_atom": 5.6, "centre_eV": -1.22, "lower_mark_eV": -2.2, "upper_mark_eV": -0.8}, "Br 4p": {"electrons_per_atom": 5.5, "centre_eV": -2.64, "lower_mark_eV": -4.2, "upper_mark_eV": -1.6}}, "shares_within_0.3_eV_of_the_valence_band_top_percent": {"I 5p": 36, "Br 4p": 34, "Pb 6s": 25, "Pb 6p": 3, "the rest": 3}, "shares_within_0.3_eV_of_the_conduction_band_bottom_percent": {"Pb 6p": 80, "I 5p": 3, "Br 4p": 2, "the rest": 15}, "shares_of_the_highest_filled_state_percent": {"Br 4p": 43, "Pb 6s": 28, "I 5p": 27, "the rest": 2}, "shares_of_the_lowest_empty_state_percent": {"Pb 6p": 81, "I 5p": 3, "the rest": 16}}, "structure": {"cell": {"a": 5.818, "c": 18.37}, "sites": [["Rb", "4e", 0, 0, 0.3687], ["Pb", "2a", 0, 0, 0], ["I", "4e", 0, 0, 0.1731], ["Br", "4c", 0, 0.5, 0]], "relaxed_in": "r²SCAN+rVV10", "starting_structure": "a calculated one from the Alexandria database"}, "ground_state": {"method": "r²SCAN+rVV10", "program": "our DFT code", "energy_above_hull_meV_per_atom": 49, "magnetic_order": "none"}, "notes_on_the_results": {"notes": ["Part of Pb 6p lies far down, among the s bands, which pull its lower mark down to −13.9 eV, and can pull its centre too, which comes out at −4.53 eV, so neither is given as a value.", "The highest energy at which Rb 4p holds most of the states is −10.60 eV, and the next band begins 2.05 eV above that."]}, "run_times": {"this_property": ["Our DFT code, r²SCAN+rVV10 single point with density of states (7 atoms, 5×5×5 k-mesh, 10×10×10 k-mesh for the density of states): 35 s on 16 vCPUs (Intel Xeon)."]}}